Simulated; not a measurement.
{"formula": "ZrTe", "space_group": "Pnma", "property": "band gap", "method": {"name": "HSE06, without phonons or spin–orbit coupling, but for the values that name the coupling", "program": "dft", "known_error": "In our tests HSE06 closed several narrow gaps, of up to 0.3 eV, and an optical one of 0.75 eV. A zero can also be false where the real crystal has a lower symmetry."}, "notes": ["The calculation keeps the crystal's symmetry, so it could miss a gap that needs orbitals or charges to order, or atoms to pair.", "The remaining notes are on the crystal's structure and ground state.", "A real form can lie above another if it is made at high pressure or temperature. DFT can also misrank two forms, as r²SCAN puts rutile above anatase, and hcp Co above bcc."], "values": {"band_gap_eV": 0.0, "band_gap_with_spin_orbit_eV": 0.0}, "structure": {"cell": {"a": 7.439, "b": 3.813, "c": 6.992}, "sites": [["Zr", "4c", 0.0077, 0.25, 0.1876], ["Te", "4c", 0.2087, 0.25, 0.5752]], "relaxed_in": "r²SCAN", "starting_structure": "a measured one from the Crystallography Open Database"}, "ground_state": {"method": "r²SCAN", "program": "dft", "energy_above_hull_meV_per_atom": 25, "band_gap_eV": 0.0, "band_gap_with_spin_orbit_eV": 0.0, "magnetic_order": "none"}, "notes_on_the_results": {"notes": ["When HSE06 is made self-consistent with spin–orbit coupling, there is still no gap.", "The remaining notes are on the crystal's structure and ground state.", "The crystal lies 25 meV per atom above another structure of this formula, a measured one (COD 1541211) in space group P-6m2."]}, "run_times": {"this_property": ["HSE06 single point with band energies (8 atoms, 72 k-points, bands at 9 k-points): 3.1 min on 16 vCPUs (Intel Xeon).", "r²SCAN+SOC single point with band energies (8 atoms, 160 k-points, with a search for the band edges): 6.5 min on 16 vCPUs (Intel Xeon).", "HSE06+SOC single point with band energies (8 atoms, 72 k-points, bands at 2 k-points): 4.3 min on 32 vCPUs (AMD EPYC).", "Together these used 4.9 vCPU-hours."]}}